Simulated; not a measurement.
{"material": "amorphous Zn₇₇In₂₃ oxide", "family": "amorphous oxide semiconductors", "design": {"base": "Zn", "second": "In", "second_percent": 23, "third": null, "third_percent": 0, "fourth": null, "fourth_percent": 0}, "nominal_atomic_percent": {"In": 10.87, "O": 52.72, "Zn": 36.41}, "method": "One cell of this glass, which learned potentials quenched from the melt and DFT then relaxed. One cell's values scatter about the glass's. Springs kept the hot anions from pairing. So fast a quench leaves more disorder than a real glass has, and the composition may really crystallise or unmix. VASP then calculated the cells in r²SCAN+rVV10 at one k-point, without spin. A cell counts as relaxed if no force is over 0.15 eV/Å. A learned potential proposes how the ions follow a strain or a field, and directions in which it slides are pinned. That can leave one cell's modulus a fifth too high. The moduli are Voigt's averages, an upper bound. Neighbours are counted within 1.32 times the cation's usual distance to its three nearest anions, and their means are over the cations. The mean bond length averages each kind of bond's median. The formation energy is from the elements' crystals and molecules, whose runs had their own cutoff and k-meshes, with no correction. The electrons' responses are plain r²SCAN's. ε∞ is from our DFT code, by perturbation theory on a 3×3×3 mesh, with the cells as VASP had relaxed them. The ions' part of κ is VASP's, with Born charges from a finite field at one k-point. The spectrum is VASP's, of independent electrons on a 3×3×3 mesh, with the empty bands raised by HSE06's shift. Tauc's line is fitted where α is 30,000 to 200,000 per cm, and no gap is given where it ends well below the cells' lowest transitions. The index is at 633 nm, from our DFT code's ε∞, with that spectrum's dispersion.", "check_against_measurements": {"summary": "Against measurements on dense films and bulk glasses of oxides and oxynitrides, this method's mean error, and its root-mean-square error in a change, were: density 1% low and 5% (45 cases); Young's modulus 18% low and 21% (29 cases); index 1% high and 3% (34 cases); dielectric constant κ 3% low and 37% (76 cases); Tauc gap 13% low and 23% (31 cases, and 1 with no value). Over amorphous materials of all sorts, they were 1% high and 2% for 50 bond lengths, and 1% high and 13% for 53 coordination numbers. No formation energy or thermal conductivity was compared. Those cases had ε∞ from VASP's finite field at one k-point, so the index and κ with our DFT code's ε∞ haven't been compared with measurements.", "properties": {"density": {"bar": "met", "least_change_taken_as_resolved": "12%"}, "Young's modulus": {"bar": "missed, with an error in a change of 21% (23% among films), against a bar of 11% and 64% for predicting no change", "least_change_taken_as_resolved": "26%"}, "refractive index": {"bar": "missed, with an error in a change of 4.1% among films, against a bar of 3.5% and 19% for predicting no change", "least_change_taken_as_resolved": "7%"}, "dielectric constant κ": {"bar": "missed, with an error in a change of 37% (45% among films), against a bar of 15% and 90% for predicting no change", "least_change_taken_as_resolved": "57%"}, "mean bond length": {"bar": "missed, with an error in a change of 2.7% among films, against a bar of 2% and 22% for predicting no change", "least_change_taken_as_resolved": "4%"}, "mean coordination number": {"bar": "missed, with an error in a change of 13% (15% among films), against a bar of 10% and 69% for predicting no change", "least_change_taken_as_resolved": "17%"}}}, "atoms_in_the_cell": {"In": 10, "O": 50, "Zn": 35}, "density_g_per_cm3": 5.63, "youngs_modulus_gpa": 71.862, "mean_coordination": 4.311, "mean_bond_length_angstrom": 2.018, "formation_energy_ev_per_atom": -1.561, "static_dielectric_constant": 11.694, "refractive_index": 2.189, "bulk_modulus_gpa": 79.106, "shear_modulus_gpa": 26.643, "electronic_dielectric_constant": 4.324, "hse06_gap_between_levels_at_gamma_ev": 1.889, "failures": [], "structure_from_the_learned_potential": {"cubic_cell_side_angstrom": 10.818, "positions_angstrom": {"In": [[8.3, 9.17, 0.318], [0.706, 1.74, 7.259], [3.809, 1.046, 5.455], [1.856, 0.046, 0.135], [6.365, 9.695, 5.581], [0.991, 2.486, 3.771], [10.148, 9.461, 8.4], [3.411, 10.042, 3.081], [0.059, 6.294, 10.452], [3.35, 4.376, 6.216]], "O": [[2.829, 1.976, 10.81], [5.357, 5.065, 6.246], [6.475, 8.672, 10.152], [5.173, 3.107, 1.757], [10.74, 10.767, 6.591], [6.708, 6.067, 8.456], [4.695, 10.793, 1.577], [4.336, 3.05, 4.842], [1.586, 3.177, 5.826], [1.052, 6.838, 1.641], [5.978, 5.654, 3.199], [3.042, 1.27, 7.391], [8.06, 9.897, 4.504], [7.083, 2.789, 7.874], [5.526, 7.829, 5.311], [3.051, 9.683, 5.225], [2.044, 3.786, 2.456], [8.497, 8.449, 7.417], [10.277, 6.143, 6.578], [3.381, 9.859, 9.773], [9.71, 7.983, 10.028], [1.158, 8.551, 7.615], [5.546, 0.877, 9.87], [7.547, 3.48, 3.904], [1.979, 9.483, 1.653], [10.079, 1.313, 3.931], [4.251, 7.26, 8.41], [6.805, 8.761, 2.158], [3.875, 4.103, 8.342], [5.281, 0.089, 4.26], [2.672, 1.21, 3.632], [9.622, 9.52, 1.889], [9.399, 5.229, 9.177], [1.714, 6.452, 9.244], [9.133, 6.748, 3.43], [0.855, 2.855, 8.98], [7.514, 4.546, 1.247], [8.443, 10.533, 9.463], [0.538, 0.071, 9.34], [10.465, 4.18, 3.959], [7.724, 0.986, 1.772], [10.729, 4.5, 0.751], [0.329, 1.381, 1.095], [8.779, 2.517, 9.964], [0.135, 8.798, 4.432], [2.49, 6.262, 5.897], [5.761, 10.293, 7.405], [3.79, 7.887, 3.094], [9.771, 2.915, 6.583], [4.328, 6.166, 0.35]], "Zn": [[2.787, 2.671, 8.994], [8.614, 6.686, 8.214], [3.712, 2.922, 2.974], [5.947, 4.246, 4.637], [8.006, 5.285, 3.034], [4.331, 0.253, 8.451], [10.081, 7.179, 5.036], [5.109, 9.854, 10.787], [8.44, 8.512, 3.201], [8.898, 4.217, 0.021], [8.854, 3.557, 8.184], [10.359, 1.562, 10.036], [7.138, 9.447, 8.422], [1.311, 9.472, 5.919], [3.508, 7.688, 5.093], [7.289, 1.447, 9.297], [9.604, 0.71, 2.073], [5.563, 6.853, 6.987], [0.009, 4.458, 5.886], [4.695, 1.725, 0.537], [2.975, 7.101, 1.533], [7.15, 2.749, 2.071], [8.985, 2.73, 4.821], [5.953, 4.234, 7.951], [1.189, 6.614, 7.331], [6.431, 10.699, 2.634], [0.445, 8.58, 2.439], [9.794, 10.474, 4.942], [2.729, 8.397, 8.732], [1.308, 3.097, 0.708], [5.664, 6.973, 9.83], [5.723, 7.527, 3.241], [3.449, 5.665, 9.385], [0.444, 5.215, 2.549], [5.545, 5.023, 1.396]]}}, "structure_relaxed_by_dft": {"cubic_cell_side_angstrom": 10.771, "positions_angstrom": {"In": [[8.254, 9.153, 0.303], [0.719, 1.731, 7.239], [3.816, 1.018, 5.448], [1.852, 0.039, 0.15], [6.383, 9.634, 5.562], [0.982, 2.473, 3.745], [10.088, 9.442, 8.344], [3.413, 9.988, 3.085], [0.042, 6.276, 10.425], [3.337, 4.348, 6.191]], "O": [[2.824, 1.966, 0.007], [5.334, 5.04, 6.218], [6.448, 8.641, 10.094], [5.159, 3.102, 1.747], [10.679, 10.725, 6.567], [6.696, 6.027, 8.436], [4.677, 10.741, 1.584], [4.327, 3.006, 4.838], [1.58, 3.176, 5.803], [1.017, 6.816, 1.626], [5.95, 5.616, 3.198], [3.0, 1.257, 7.362], [8.01, 9.91, 4.409], [7.064, 2.761, 7.807], [5.531, 7.785, 5.285], [3.051, 9.632, 5.23], [2.05, 3.785, 2.465], [8.435, 8.43, 7.297], [10.182, 6.109, 6.591], [3.356, 9.795, 9.746], [9.624, 7.937, 9.942], [1.119, 8.505, 7.582], [5.514, 0.868, 9.816], [7.511, 3.434, 3.873], [2.019, 9.366, 1.62], [10.033, 1.304, 3.902], [4.234, 7.233, 8.353], [6.792, 8.71, 2.11], [3.878, 4.083, 8.317], [5.271, 0.063, 4.25], [2.647, 1.181, 3.629], [9.6, 9.483, 1.85], [9.382, 5.204, 9.132], [1.704, 6.446, 9.229], [9.088, 6.716, 3.454], [0.863, 2.869, 8.953], [7.467, 4.561, 1.231], [8.409, 10.485, 9.384], [0.54, 0.08, 9.301], [10.403, 4.16, 3.95], [7.688, 0.967, 1.685], [10.679, 4.476, 0.759], [0.362, 1.376, 1.114], [8.734, 2.506, 9.934], [0.118, 8.766, 4.419], [2.45, 6.215, 5.867], [5.713, 10.274, 7.347], [3.78, 7.852, 3.1], [9.74, 2.878, 6.563], [4.293, 6.182, 0.352]], "Zn": [[2.803, 2.645, 8.964], [8.591, 6.674, 8.171], [3.706, 2.886, 2.968], [5.923, 4.207, 4.618], [7.98, 5.251, 3.035], [4.282, 0.228, 8.421], [9.971, 7.191, 5.085], [5.084, 9.803, 10.75], [8.424, 8.474, 3.161], [8.846, 4.216, 0.015], [8.829, 3.55, 8.148], [10.338, 1.593, 10.006], [7.079, 9.399, 8.366], [1.306, 9.437, 5.899], [3.506, 7.637, 5.096], [7.259, 1.433, 9.242], [9.562, 0.718, 2.052], [5.57, 6.82, 6.959], [0.001, 4.448, 5.867], [4.691, 1.713, 0.545], [2.931, 7.196, 1.492], [7.129, 2.737, 2.023], [8.936, 2.703, 4.816], [5.933, 4.208, 7.925], [1.164, 6.567, 7.316], [6.436, 10.66, 2.646], [0.445, 8.542, 2.447], [9.746, 10.438, 4.914], [2.695, 8.342, 8.698], [1.327, 3.112, 0.704], [5.641, 6.944, 9.791], [5.71, 7.488, 3.214], [3.429, 5.638, 9.352], [0.445, 5.199, 2.557], [5.489, 5.024, 1.392]]}}, "run_times": ["melt and quench on the learned potential PET-MAD-S 1.6 (97 atoms): 2,184 s on 16 vCPUs (Intel Xeon).", "r²SCAN response to a field in our DFT code, 4 runs (95 to 104 atoms): 27 to 38 s each on one H100."]}